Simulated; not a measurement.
{"formula": "Mg3PdAg2", "space_group": "P4/mmm", "property": "relaxed structure and formation energy", "method": {"name": "r²SCAN", "program": "dft", "known_error": "On alloys and other crystals with few anions or none in our tests, it missed measured formation enthalpies by 0.05 eV per atom and volumes by 1.5% on average. Its competing phases and elements may have used any of our builds. Put on one zero, their energies agreed within 0.13 meV per atom in nine of ten, but about one magnetic run in fifty ended in another state."}, "notes": ["A learned potential took the relaxation's first steps, and DFT finished it. No distortion of lower symmetry was looked for, except any that an order of spins or orbitals brings, so the crystal may be unstable against one.", "The hull is built from a list of measured and predicted phases of these elements, in the same method. Most of those were relaxed by a learned potential and then loosely by DFT, which in a few left the potential's cell as it was.", "In our tests the cohesive energies of 22 transition metals missed by 0.4 eV per atom on average, and a compound carries its elements' errors in proportion.", "The states at the Fermi level are averaged over about 0.1 eV.", "A label such as Mg1 counts that element's sites, in the structure's order.", "The formation energy is relative to hcp Mg, fcc Pd (ferromagnetic in r²SCAN, unlike the real metal; the moments lower that metal by about 10 meV per Pd atom) and fcc Ag.", "Our list of phases has no other structure of this formula, so none was compared."], "structure": {"cell": {"a": 3.225, "c": 9.96}, "sites": [["Mg", "1a", 0, 0, 0], ["Mg", "2g", 0, 0, 0.3472], ["Pd", "1d", 0.5, 0.5, 0.5], ["Ag", "2h", 0.5, 0.5, 0.1746]], "relaxed_in": "r²SCAN", "before_relaxation": {"source": "a calculated one from the Alexandria database", "space_group": "P4/mmm", "cell": {"a": 3.253, "c": 10.049}, "sites": [["Mg", "1a", 0, 0, 0], ["Mg", "2g", 0, 0, 0.3477], ["Pd", "1d", 0.5, 0.5, 0.5], ["Ag", "2h", 0.5, 0.5, 0.1742]]}}, "values": {"formation_energy_eV_per_atom": -0.381, "energy_above_hull_meV_per_atom": 0, "cohesive_energy_eV_per_atom": 2.88, "band_gap_eV": 0.0, "states_at_fermi_level_per_eV_per_atom": 0.3, "unenhanced_sommerfeld_coefficient_mJ_per_K2_per_mol_of_atoms": 0.7, "density_g_per_cm3": 6.33, "volume_Å3_per_atom": 17.27, "magnetic_order": "none", "dimensions_of_bonding": 3, "is_polar": false, "nearest_neighbours_Å": {"Mg–Pd": 2.74, "Mg–Ag": 2.86}, "neighbours": {"Mg1": "8 Ag at 2.87 Å and 4 Mg at 3.23 Å", "Mg2": "4 Pd at 2.74 Å, 4 Ag at 2.86 Å and 5 Mg (1 at 3.04 and 4 at 3.23 Å)", "Pd": "8 Mg at 2.74 Å, 4 Pd at 3.23 Å and 2 Ag at 3.24 Å", "Ag": "8 Mg (4 at 2.86 and 4 at 2.87 Å), 4 Ag at 3.23 Å and 1 Pd at 3.24 Å"}, "lowest_mixture_of_other_formulas": [{"formula": "MgAg", "space_group": "Pm-3m", "share_of_atoms": 0.583, "formation_energy_eV_per_atom": -0.211, "structure_is_from": "the Materials Project"}, {"formula": "Mg5Pd4Ag", "space_group": "P4/mmm", "share_of_atoms": 0.417, "formation_energy_eV_per_atom": -0.617, "structure_is_from": "Alexandria"}], "energy_above_that_mixture_meV_per_atom": -1}, "notes_on_the_results": {"notes": ["The relaxed crystal is itself among the listed phases, one from Alexandria.", "No lower state came from starting with parallel spins."]}, "run_times": {"relaxation_and_ground_state": ["The learned potential PET-MAD, first guess at the structure, which DFT may not use (6 atoms): 12 s on 4 vCPUs (AMD EPYC).", "r²SCAN single point, 5 runs (6 atoms): from 5 s (324 k-points, light settings) to 12 s (864 k-points) on 4 vCPUs (AMD EPYC), summing to 43 s.", "r²SCAN relaxation (6 atoms, 384 k-points, 4 steps): 13 s on 4 vCPUs (AMD EPYC).", "r²SCAN single point with band energies (6 atoms, 432 k-points, bands at 207 k-points): 21 s on 4 vCPUs (AMD EPYC).", "Together these used 5.9 vCPU-minutes."]}}